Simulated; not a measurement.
{"formula": "TeO3", "space_group": "R-3c", "property": "point defect", "of": {"defect": "O vacancy"}, "method": {"name": "DD-RSH-CAM supercell at one k-point, with the atoms held where r²SCAN left them after a search in PBEsol, and corrected for its size", "program": "VASP 6.6.1, with our DFT code for the band gap and the permittivities, and pydefect 0.10.1 for the correction", "known_error": "Seven anion vacancies' levels were 0.2 eV from measured ones on average."}, "notes": ["Charges from +2 to −2 were calculated, in a supercell of 64 atoms whose images lie 9.9 Å apart. There, at one mean-value k-point, away from Γ, VASP relaxed twelve defect structures with PBEsol, and then, with r²SCAN, the best at each charge that the defect held. A relaxation stops, often at its first step in the second functional, once it is predicted to gain under 4 meV more in the first or 8 meV in the second, and that gain is counted. One that runs out of steps may have up to 50 meV left. The size correction (after Kumagai and Oba) uses a static permittivity of 11.6 to 14.7 by axis.", "The remaining notes are on the crystal's structure and ground state.", "The gap in r²SCAN is typically 20 to 30% too narrow, by our tests."], "caution": "Some of these results are doubtful; see the notes after them.", "values": {"host_band_gap_eV": 4.06, "stable_charges": [2, 1, 0, -1, -2], "transition_levels": [{"charges": "+2/+1", "above_valence_band_eV": 2.75, "below_conduction_band_eV": 1.32}, {"charges": "+1/0", "above_valence_band_eV": 3.15, "below_conduction_band_eV": 0.91}, {"charges": "0/-1", "above_valence_band_eV": 3.18, "below_conduction_band_eV": 0.88}, {"charges": "-1/-2", "above_valence_band_eV": 3.69, "below_conduction_band_eV": 0.37}]}, "structure": {"cell": {"a": 4.945, "c": 13.079}, "sites": [["Te", "6b", 0, 0, 0], ["O", "18e", 0.3644, 0, 0.25]], "relaxed_in": "r²SCAN", "starting_structure": "a measured one from the Crystallography Open Database"}, "ground_state": {"method": "r²SCAN", "program": "our DFT code", "energy_above_hull_meV_per_atom": 0, "magnetic_order": "none"}, "notes_on_the_results": {"notes": ["VASP then ran DD-RSH-CAM on five of the defect's structures and on the perfect cell, with the atoms held. Those are the states that were stable in r²SCAN or might become so, and the hybrid hasn't tested any other charge. The valence-band top is the perfect cell's highest level, moved by r²SCAN's step from its k-point to the true top, and the gap of 4.1 eV is DD-RSH-CAM's by our DFT code. These values leave out spin–orbit coupling, which hardly changes the ground state's gap. DD-RSH-CAM's share of exact exchange falls from 100% at short range to 22% at long range, which is the inverse of the crystal's electronic permittivity, and is half way between at 0.3 Å.", "As the Fermi level rises through the gap, the defect's charge goes from +2 to +1, then 0, then −1, then −2. (+2/+1) lies 2.75 eV above the valence-band top and 1.32 eV below the conduction-band bottom. (+1/0) lies 3.15 eV above the valence-band top and 0.91 eV below the conduction-band bottom. (0/−1) lies 3.18 eV above the valence-band top and 0.88 eV below the conduction-band bottom. (−1/−2) lies 3.69 eV above the valence-band top and 0.37 eV below the conduction-band bottom.", "Counting from the valence-band top, the study from r²SCAN's energies, in HSE06's gap of 2.9 eV, has (+2/+1) at 1.96 eV; (+1/0) at 2.04 eV; (0/−1) at 2.65 eV. That puts (+2/+1) 0.97 eV, (+1/0) 0.89 eV and (0/−1) 0.28 eV below HSE06's conduction-band bottom.", "At a charge of +2, its 2 nearest Te (at first 1.92 Å away) move about 0.25 Å outwards. At a charge of +1, with one unpaired electron and 71% of the atoms' spin on one Te and three O, its 2 nearest Te (at first 1.92 Å away) move by up to 0.3 Å outwards. At a charge of 0, its 2 nearest Te (at first 1.92 Å away) move about 0.05 Å inwards. At a charge of −1, with one unpaired electron and 66% of the atoms' spin on two Te and four O, its 2 nearest Te (at first 1.92 Å away) move about 0.1 Å inwards. At a charge of −2, its 2 nearest Te (at first 1.92 Å away) move about 0.1 Å inwards.", "At a charge of 0, DD-RSH-CAM leaves a force of 1.0 eV/Å, net of any in the perfect cell, on an atom, so that state might gain up to some tenths of an eV by relaxing.", "The charge 0 is stable by only 0.02 eV, which is within this method's error, so it may not be stable at all. In our tests on nine oxides of Zn, Cd or main-group metals, DD-RSH-CAM's gap was always wider than the measured one, by 0.7 eV on average. So this gap may be too wide, and levels may lie nearer one edge or both than is given."]}, "run_times": {"this_property": ["Our DFT code, r²SCAN DFPT permittivity and Born charges with their ground state (8 atoms, 196 k-points, 196-point k-mesh for the density and further k-points of its own for the field's response): 12 s on 16 vCPUs (AMD EPYC).", "Our DFT code, RPA@r²SCAN dielectric matrix at one q-point with its ground state (8 atoms, 9 k-points, 829 empty bands, 150 eV screening cutoff): 11 s on 4 vCPUs (AMD EPYC).", "Our DFT code, DD-RSH-CAM single point (8 atoms, 100 k-points): 12 s on 16 vCPUs (AMD EPYC).", "Our DFT code, DD-RSH-CAM's screened stand-in single point with band energies (8 atoms, 100 k-points, bands at 2 k-points): 20 s on 16 vCPUs (AMD EPYC).", "Our DFT code, r²SCAN single point (8 atoms, 100 k-points): 5 s on 4 vCPUs (AMD EPYC).", "Our DFT code, HSE06 single point with band energies (8 atoms, 100 k-points, bands at 2 k-points): 22 s on 16 vCPUs (AMD EPYC).", "Our DFT code, r²SCAN single point with band energies (8 atoms, 6×6×6 k-mesh, bands at 4 k-points): 5 s on 4 vCPUs (AMD EPYC).", "Our DFT code, r²SCAN DFPT Γ-point phonons, permittivity and Born charges with their ground state (8 atoms, 196 k-points, 196-point k-mesh for the density and further k-points of its own for the field's response): 22 s on 16 vCPUs (AMD EPYC).", "pydefect, finite-size charge corrections, 17 runs: 2 s each on 4 vCPUs, summing to 34 s.", "Its runs, timed or not, include those on the perfect crystal, and the semilocal search for the defect's structures."]}}